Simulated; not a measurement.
{"formula": "NaPb2YBr8", "space_group": "P2/m", "property": "refractive index and optical absorption", "method": {"name": "r²SCAN with spin–orbit coupling, by independent particles, with the shift that would give HSE06's gap without the coupling, and without excitons, local fields or phonons", "program": "dft", "known_error": "In our tests it missed 15 measured gaps of compounds of Tl, Pb or Bi by 0.4 eV on average, mostly too low, and eight refractive indices were 4% too high."}, "notes": ["Each transition is smeared by 0.1 eV, which limits how well an onset is placed.", "In our tests on five halides of Tl or Pb, HSE06's gap with the coupling was 0.4 to 1.0 eV narrower than the measured one.", "The remaining notes are on the crystal's structure and ground state.", "The gap of a halide in r²SCAN+rVV10 is typically 25 to 35% too narrow, by our tests.", "With spin–orbit coupling a gap in r²SCAN+rVV10 is usually too narrow, so it needn't be nearer the real one than the gap without."], "values": {"refractive_index_at_long_wavelengths": 2.04, "electronic_permittivity": 4.17, "refractive_index_at_589_nm": 2.14, "refractive_index_at_589_nm_by_polarisation": {"at 38° from c": 2.13, "at 39° from a": 2.15, "along b": 2.15}, "birefringence_at_long_wavelengths": 0.021, "birefringence_at_589_nm": 0.022, "abbe_number": 13, "onset_of_direct_absorption_at_1_per_μm_eV": 3.59, "onset_above_band_gap_eV": 0.24, "onset_of_direct_absorption_at_10_per_μm_eV": 3.75, "direct_absorption_at_589_nm_per_μm": 0, "efficiency_of_an_ideal_solar_cell_0.5_μm_thick_by_direct_absorption_percent": 1.0}, "structure": {"cell": {"a": 6.629, "b": 8.679, "c": 7.053, "beta": 90.45}, "sites": [["Na", "1a", 0, 0, 0], ["Pb", "2l", 0.5, 0.2445, 0.5], ["Y", "1b", 0, 0.5, 0], ["Br", "2m", 0.2472, 0, 0.6556], ["Br", "2n", 0.225, 0.5, 0.6657], ["Br", "4o", 0.2429, 0.2625, 0.1425]], "relaxed_in": "r²SCAN+rVV10", "starting_structure": "a calculated one from the Alexandria database"}, "ground_state": {"method": "r²SCAN+rVV10", "program": "dft", "energy_above_hull_meV_per_atom": 35, "magnetic_order": "none"}, "notes_on_the_results": {"notes": ["Every transition is moved up by 0.48 eV, which without the coupling would make the least direct gap 4.04 eV, as in HSE06. The coupling narrows r²SCAN's least direct gap by 0.69 eV, to 2.87 eV, which the shift makes 3.35 eV. The band gap is taken as 3.35 eV too, since the change in r²SCAN's would leave the one in HSE06 at 3.37 eV, above that direct gap.", "Some polarisation reaches 1 per μm at 3.55 eV, and at 3.63 eV all of them do, a spread of 0.08 eV. The first polarisation lies at 30° from c and the last along b, 90° apart.", "Up to 10 eV, the mean ε₂, smoothed by 0.1 eV, has peaks of 3.7 at 4.2 eV, 4.9 at 5.0 eV and 5.5 at 6.1 eV.", "Without the coupling, by the same functional and shift, absorption would reach 1 per μm at 4.06 eV, which is 0.02 eV above its band gap of 4.04 eV; the spread between polarisations would be 0.42 eV; the index at 589 nm would be 2.09; the Abbe number would be 17.6; a film's efficiency would be 0.0%."]}, "run_times": {"this_property": ["r²SCAN single point, 2 runs (12 atoms): 13 s (24 k-points) and 34 s (96 k-points) on 4 vCPUs (Intel Xeon).", "r²SCAN single point with band energies (12 atoms, 24 k-points, bands at 69 k-points): 9 s on 16 vCPUs (Intel Xeon).", "r²SCAN single point with band energies (12 atoms, 24 k-points, bands at 37 k-points): 33 s on 4 vCPUs (Intel Xeon).", "HSE06 single point with band energies (12 atoms, 16 k-points, bands at 7 k-points): 15 s on 16 vCPUs (Intel Xeon).", "r²SCAN+SOC single point with band energies (12 atoms, 24 k-points, with a search for the band edges over many further k-points): 13 s on 16 vCPUs (Intel Xeon).", "r²SCAN+SOC single point with independent-particle optics (12 atoms, 72 k-points, 576-point k-mesh for the optics, 254 bands): 6.3 min on 16 vCPUs (Intel Xeon).", "r²SCAN single point with independent-particle optics (12 atoms, 72 k-points, 576-point k-mesh for the optics, 127 bands): 1.9 min on 16 vCPUs (Intel Xeon).", "r²SCAN single point with independent-particle optics (12 atoms, 48 k-points, 24-point k-mesh for the optics, 127 bands, k·p interpolation between the k-points): 2.4 min on 4 vCPUs (Intel Xeon).", "Together these used 2.6 vCPU-hours."]}}